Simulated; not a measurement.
{"formula": "Ti3Rh2Pd3", "space_group": "P-62m", "property": "plasma frequency and Fermi velocity", "method": {"name": "r²SCAN", "program": "The DFT code and BoltzTraP2 26.3.1", "known_error": "In our tests on 28 metals, its plasma frequencies missed the measured ones by 13% in the median and were mostly too high, most of all in the magnets Fe and FeSn, at 1.7 and 2.6 times the measured."}, "notes": ["BoltzTraP2 interpolated the bands from 336 irreducible k-points. The sums over the Fermi surface are at 300 K, without spin–orbit coupling. The plasma frequency is Drude's, unscreened. All electrons are taken to have one mean free path λ, which isn't calculated. Correlations that make electrons heavier are left out."], "values": {"plasma_frequency_eV": 3.14, "rms_fermi_velocity_1e5_m_per_s": 2.52, "resistivity_times_mean_free_path_1e-16_ohm_m2": 15.1, "lowest_plasma_frequency_eV": 2.27, "highest_plasma_frequency_eV": 4.39, "resistivity_times_mean_free_path_along_best_axis_1e-16_ohm_m2": 9.64, "resistivity_times_mean_free_path_along_worst_axis_1e-16_ohm_m2": 21.2}, "structure": {"cell": {"a": 6.935, "c": 2.921}, "sites": [["Ti", "3f", 0.3992, 0, 0], ["Rh", "2d", "1/3", "2/3", 0.5], ["Pd", "3g", 0.7712, 0, 0.5]], "relaxed_in": "r²SCAN", "starting_structure": "a calculated one from the Alexandria database"}, "ground_state": {"method": "r²SCAN", "program": "dft", "energy_above_hull_meV_per_atom": 73, "magnetic_order": "none"}, "notes_on_the_results": {"notes": ["The plasma frequency is 2.27 eV in the ab plane and 4.39 along c, with a root mean square of 3.14. On their own k-mesh, these sums have 0.90 states per eV and atom at the Fermi level.", "The resistivity times λ is 21.2 × 10⁻¹⁶ Ω m² in the ab plane and 9.64 along c, with a harmonic mean of 15.1."]}, "run_times": {"this_property": ["r²SCAN single point with band energies, 2 runs (8 atoms, 504 k-points): 24 s (bands at 72 k-points) and 33 s (bands at 168 k-points) on 4 vCPUs (AMD EPYC).", "r²SCAN single point with band energies, 3 runs (8 atoms, 504 k-points): from 16 s (bands at 336 k-points) to 18 s (bands at 320 k-points) on 16 vCPUs (AMD EPYC), summing to 51 s.", "BoltzTraP2, band interpolation and Boltzmann transport, 3 runs (8 atoms, 8 bands): from 4 s (72 irreducible k-points) to 7 s (168 irreducible k-points) on 4 vCPUs, summing to 17 s.", "Together these used 19 vCPU-minutes."]}}